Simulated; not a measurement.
{"formula": "Ba3Er2P4S16", "space_group": "Pbcn", "property": "relaxed structure and ground state", "method": {"name": "AM05", "program": "VASP 6.6.1", "in_general": "The crystal is relaxed with density functional theory in VASP, a plane-wave PAW code, using AM05, a GGA functional, with spin. DFT starts from a learned potential's guess (PET-MAD or PET-OMat) where that lies near the starting structure, and from the starting structure too where the guess goes far. A few collinear magnetic orders are tried wherever a moment survives, and the relaxation keeps the starting symmetry unless such an order lowers it. All this is at 0 K, for perfectly ordered crystals, without zero-point energy, spin–orbit coupling, a Hubbard U or long-range dispersion forces. VASP gives the energies, forces and stresses, and our own optimiser moves the atoms and the cell, with the stress corrected for the finite cutoff.", "caveats": ["Holding 4f in the core can leave false steps in formation energy against La and Lu, which keep it in the valence. We haven't measured them in AM05. A frozen 4f shell overstates the lanthanides' contraction. In our r²SCAN tests against measured cells, insulators' volumes were typically 2% too large with Pr or Nd and 1 to 2% too small with Dy to Tm, against 0.5% too large with Y, La or Lu.", "Our PAW files hold the 4f electrons of Er in the core, as those of a trivalent ion, so its 4f moments and levels are left out unless a method treats that shell by name."]}, "notes": ["Er is calculated as trivalent, with its 4f electrons held in the core, so their moment and levels are left out.", "Holding 4f in the core can leave false steps in formation energy against La and Lu, which keep it in the valence. We haven't measured them in AM05. A frozen 4f shell overstates the lanthanides' contraction. In our r²SCAN tests against measured cells, insulators' volumes were typically 2% too large with Pr or Nd and 1 to 2% too small with Dy to Tm, against 0.5% too large with Y, La or Lu."], "structure": {"cell": {"a": 19.112, "b": 10.28, "c": 12.568}, "sites": [["Ba", "4c", 0, 0.1146, 0.25], ["Ba", "8d", 0.2265, 0.2089, 0.605], ["Er", "8d", 0.0728, 0.374, 0.887], ["P", "8d", 0.1019, 0.4952, 0.1398], ["P", "8d", 0.1312, 0.0662, 0.9503], ["S", "8d", 0.0153, 0.3876, 0.0977], ["S", "8d", 0.0314, 0.1237, 0.9142], ["S", "8d", 0.0675, 0.3197, 0.6705], ["S", "8d", 0.148, 0.0719, 0.1124], ["S", "8d", 0.1501, 0.1127, 0.3914], ["S", "8d", 0.1512, 0.4342, 0.2714], ["S", "8d", 0.1671, 0.4947, 0.5126], ["S", "8d", 0.1912, 0.2139, 0.8844]], "relaxed_in": "AM05", "starting_structure": "a measured one from the Crystallography Open Database", "before_relaxation": {"space_group": "Pbcn", "cell": {"a": 19.078, "b": 10.241, "c": 12.568}, "sites": [["Ba", "4c", 0, 0.1194, 0.25], ["Ba", "8d", 0.2274, 0.2111, 0.6118], ["Er", "8d", 0.0734, 0.3715, 0.8872], ["P", "8d", 0.1023, 0.4947, 0.1401], ["P", "8d", 0.1311, 0.062, 0.9516], ["S", "8d", 0.0155, 0.3874, 0.0987], ["S", "8d", 0.0315, 0.1196, 0.9151], ["S", "8d", 0.0689, 0.3196, 0.6696], ["S", "8d", 0.1469, 0.0697, 0.1135], ["S", "8d", 0.15, 0.1176, 0.3943], ["S", "8d", 0.1518, 0.4326, 0.2702], ["S", "8d", 0.1676, 0.4948, 0.5137], ["S", "8d", 0.192, 0.2083, 0.8853]]}}, "values": {"volume_Å3_per_atom": 24.69, "density_g_per_cm3": 3.72, "band_gap_eV": 2.37, "least_direct_gap_eV": 2.38, "magnetic_order_without_4f_moments": "none"}, "measured": ["The calculation began from the structure of COD 4000671 (Klawitter et al., Chemistry of Materials, 2005, doi:10.1021/cm051860n)."], "notes_on_the_results": {"notes": ["Relaxed Ba₃Er₂P₄S₁₆: space group Pbcn, 100 atoms in the primitive cell, 24.69 Å³ per atom, 3.72 g/cm³", "Neighbours: Ba1 has 8 S at 3.26 to 3.41 Å [distorted BaS₈ cube]. Ba2 has 9 S at 3.21 to 3.58 Å. Er has 8 S at 2.71 to 2.98 Å. P1 and P2 have 4 S at 2.00 to 2.08 Å. S1 and S3 have 1 P at 2.05 to 2.06 Å, 2 Er at 2.78 to 2.98 Å and 1 Ba at 3.35 to 3.41 Å. S2 and S6 have 1 P at 2.00 to 2.05 Å, 1 Er at 2.71 to 2.87 Å and 1 Ba at 3.26 to 3.46 Å. S4 has 1 P at 2.06 Å and 3 Ba (1 at 3.26, 1 at 3.29 and 1 at 3.34 Å). S5 has 1 P at 2.02 Å and 2 Ba at 3.21 and 3.37 Å. S7 and S8 have 1 P at 2.03 to 2.08 Å, 1 Er at 2.75 to 2.80 Å and 2 Ba at 3.21 to 3.58 Å. The shortest Ba–P distance is 3.89 Å.", "Elemental S couldn't be calculated in AM05, so there is no formation energy.", "Magnetism: no moments survive from a start with parallel spins. Er's 4f moment is left out, since its 4f electrons are held in the core.", "Band gap (AM05): 2.37 eV, indirect, from Γ to a point near k = (0.06, 0.18, 0.2). At their nearest, the two edges' k-points lie 0.15 Å⁻¹ apart. The least direct gap is 2.38 eV, at a point near k = (0, 0, 0.17). Here k is in the reciprocal axes of the conventional cell."]}, "run_times": {"this_calculation": ["The learned potential PET-OMat, first guess at the structure, which DFT may not use (100 atoms): 16 s on 4 vCPUs (AMD EPYC).", "VASP, AM05 single point, 2 runs (100 atoms): 32 min (12 k-points) and 32 min (4 k-points, spin-polarised, light settings) on 32 vCPUs.", "The learned potential PET-OMat, finite-difference Hessian to precondition DFT's relaxation (100 atoms): 41 s on 4 vCPUs (AMD EPYC).", "VASP, AM05 relaxation (100 atoms, 4 k-points, 3 steps): 49 min on 32 vCPUs (Intel Xeon).", "VASP, AM05 single point with band energies (100 atoms, 4 k-points, bands at 73 k-points): 5.1 h on 32 vCPUs (Intel Xeon).", "Together these used 224 vCPU-hours."]}}